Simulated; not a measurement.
{"formula": "LiBO2", "space_group": "I-42d", "property": "point defect", "of": {"defect": "Si on B's site"}, "method": {"name": "DD-RSH-CAM supercell at one k-point, with the atoms held where r²SCAN left them after a search in PBEsol, and corrected for its size", "program": "VASP 6.6.1, with our DFT code for the band gap and the permittivities, and pydefect 0.10.1 for the correction", "known_error": "Seventeen donors' levels were 0.19 eV from measured ones on average, but the six deeper than 0.1 eV were 0.4 off and the worst 1.7."}, "notes": ["Charges from +1 to −3 were calculated, in a supercell of 128 atoms whose images lie 10.6 Å apart. There, at one mean-value k-point, away from Γ, VASP relaxed 17 defect structures with PBEsol, and then, with r²SCAN, the best at each charge that the defect held. A relaxation stops, often at its first step in the second functional, once it is predicted to gain under 4 meV more in the first or 8 meV in the second, and that gain is counted. One that runs out of steps may have up to 50 meV left. The size correction (after Kumagai and Oba) uses a static permittivity of 6.5 to 9.9 by axis.", "Only the nearest neighbours are listed, so longer bonds may be left out.", "In our tests on nine oxides of Zn, Cd or main-group metals, DD-RSH-CAM's gap was always wider than the measured one, by 0.7 eV on average. So this gap may be too wide, and levels may lie nearer one edge or both than is given.", "The remaining notes are on the crystal's structure and ground state.", "The measured crystal that matches it was made under high pressure, and may be only metastable at normal pressure.", "The gap in r²SCAN is typically 20 to 30% too narrow, by our tests."], "values": {"host_band_gap_eV": 11.69, "stable_charges": [1, -1, -2, -3], "further_charges_may_be_stable": true, "transition_levels": [{"charges": "+1/-1", "above_valence_band_eV": 8.96, "below_conduction_band_eV": 2.73}, {"charges": "-1/-2", "above_valence_band_eV": 10.5, "below_conduction_band_eV": 1.19}, {"charges": "-2/-3", "above_valence_band_eV": 10.76, "below_conduction_band_eV": 0.93}]}, "structure": {"cell": {"a": 4.177, "c": 6.535}, "sites": [["Li", "4a", 0, 0, 0], ["B", "4b", 0, 0, 0.5], ["O", "8d", 0.3412, 0.25, 0.125]], "relaxed_in": "r²SCAN", "starting_structure": "a measured one from the Crystallography Open Database"}, "ground_state": {"method": "r²SCAN", "program": "our DFT code", "energy_above_hull_meV_per_atom": 0, "magnetic_order": "none"}, "notes_on_the_results": {"notes": ["VASP then ran DD-RSH-CAM on five of the defect's structures and on the perfect cell, with the atoms held. Those are the states that were stable in r²SCAN or might become so, and the hybrid hasn't tested any other charge. The valence-band top is the perfect cell's highest level, moved by r²SCAN's step from its k-point to the true top, and the gap of 11.7 eV is DD-RSH-CAM's by our DFT code. DD-RSH-CAM's share of exact exchange falls from 100% at short range to 36% at long range, which is the inverse of the crystal's electronic permittivity, and is half way between at 0.3 Å.", "As the Fermi level rises through the gap, the defect's charge goes from +1 to −1, then −2, then −3. (+1/−1) lies 8.96 eV above the valence-band top and 2.73 eV below the conduction-band bottom. It takes more than one electron at once, but there the charge 0 lies 0.08 eV higher, so near that a negative U isn't shown. (−1/−2) lies 10.50 eV above the valence-band top and 1.19 eV below the conduction-band bottom. (−2/−3) lies 10.76 eV above the valence-band top and 0.93 eV below the conduction-band bottom.", "Counting from the valence-band top, the study from r²SCAN's energies, in HSE06's gap of 9.2 eV, has (+1/0) at 7.30 eV; (0/−1) at 7.33 eV; (−1/−2) at 8.94 eV. That puts (+1/0) 1.92 eV, (0/−1) 1.88 eV and (−1/−2) 0.27 eV below HSE06's conduction-band bottom.", "At a charge of +1, it has 4 O at 1.61 Å, where B had 4 O at 1.48 Å. At a charge of −1, it has 4 O at 1.71 to 1.91 Å, where B had 4 O at 1.48 Å, and lies 0.5 Å off the site, and one O atom has moved 0.7 Å off its site. At a charge of −2, with one unpaired electron and 41% of the atoms' spin on one Si, it has 3 O at 1.71 to 1.88 Å, where B had 4 O at 1.48 Å (of which 1 O is now 2.55 Å away), and lies 0.9 Å off the site. At a charge of −3, it has 2 O at 1.72 to 1.93 Å, where B had 4 O at 1.48 Å (of which 2 O are now 2.23 to 2.61 Å away), and lies 1.0 Å off the site, and 2 O atoms have moved 0.7 to 0.8 Å away from the defect's site."]}, "run_times": {"this_property": ["Our DFT code, r²SCAN DFPT permittivity and Born charges with their ground state (8 atoms, 144 k-points, further k-points of its own for the field's response): 8 s on 4 vCPUs (AMD EPYC).", "Our DFT code, RPA@r²SCAN dielectric matrix at one q-point with its ground state (8 atoms, 2×2×2 k-mesh, 512 empty bands, 150 eV screening cutoff): 4 s on 4 vCPUs (Intel Xeon).", "Our DFT code, DD-RSH-CAM single point (8 atoms, 5×5×5 k-mesh): 8 s on 16 vCPUs (Intel Xeon).", "Our DFT code, DD-RSH-CAM's screened stand-in single point with band energies (8 atoms, 5×5×5 k-mesh, bands at 3 k-points): 24 s on 16 vCPUs (Intel Xeon).", "Our DFT code, r²SCAN single point (8 atoms, 144 k-points): 5 s on 4 vCPUs (AMD EPYC).", "Our DFT code, HSE06 single point with band energies (8 atoms, 5×5×5 k-mesh, bands at 3 k-points): 12 s on 16 vCPUs (AMD EPYC).", "Our DFT code, r²SCAN single point with band energies (8 atoms, 7×7×7 k-mesh, bands at 4 k-points): 5 s on 4 vCPUs (AMD EPYC).", "Our DFT code, r²SCAN DFPT Γ-point phonons, permittivity and Born charges with their ground state (8 atoms, 144 k-points, further k-points of its own for the field's response): 16 s on 4 vCPUs (AMD EPYC).", "pydefect, finite-size charge corrections, 22 runs: 2 to 3 s each on 4 vCPUs (AMD EPYC), summing to 52 s.", "Its runs, timed or not, include those on the perfect crystal, and the semilocal search for the defect's structures."]}}